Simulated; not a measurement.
{"formula": "Zr3RuRh2Ga3", "space_group": "P-62m", "property": "electric field gradients and quadrupole couplings", "method": {"name": "r²SCAN", "program": "dft", "known_error": "In our tests on 74 crystals, 83 quadrupole couplings of various elements lay typically 10% from the measured ones, and within 25% four times in five, though small ones can be far off."}, "notes": ["The gradients are for atoms at rest. Vzz is the tensor's principal value of largest size. A coupling is the size of eQVzz/h, for the isotope's tabulated quadrupole moment Q (Stone, IAEA, INDC(NDS)-0833, 2021)."], "caution": "Some of these results are doubtful; see the notes after them.", "structure": {"cell": {"a": 7.31, "c": 3.265}, "sites": [["Zr", "3f", 0.3884, 0, 0], ["Ru", "1a", 0, 0, 0], ["Rh", "2d", "1/3", "2/3", 0.5], ["Ga", "3g", 0.7229, 0, 0.5]], "relaxed_in": "r²SCAN", "starting_structure": "a calculated one from the Open Quantum Materials Database"}, "values": {"sites": {"Zr": {"Vzz_1e21_V_per_m2": -2.14, "asymmetry": 0.21, "isotope": "91Zr", "quadrupole_coupling_size_MHz": 9.1, "highest_NQR_line_MHz": 2.7}, "Ru": {"Vzz_1e21_V_per_m2": 16.6, "asymmetry": 0.0, "isotope": "101Ru", "quadrupole_coupling_size_MHz": 185, "highest_NQR_line_MHz": 55.4}, "Rh": {"Vzz_1e21_V_per_m2": 15.0, "asymmetry": 0.0}, "Ga": {"Vzz_1e21_V_per_m2": 4.91, "asymmetry": 0.28, "Vzz_axis": "along c", "isotope": "69Ga", "quadrupole_coupling_size_MHz": 20.3, "highest_NQR_line_MHz": 10.3}}}, "ground_state": {"method": "r²SCAN", "program": "dft", "energy_above_hull_meV_per_atom": 13, "magnetic_order": "none"}, "notes_on_the_results": {"notes": ["By Löwdin's projections, Ga's p orbital along the axis of Vzz holds 0.73 electrons, and the two across it 0.85 each on average. These counts move charge from anions to cations, so they compare only between sites with like neighbours, and to about 0.03 electron. In our tests an imbalance of under 0.2 electron followed the gradient poorly.", "At Zr, Ru and Rh, a coarser mesh of k-points may change the gradient by up to a quarter, or by 0.04 × 10²¹ V/m² where it is small."]}, "run_times": {"this_property": ["r²SCAN single point with electric field gradients (9 atoms, 3,025 k-points): 25 s on 16 vCPUs (AMD EPYC).", "r²SCAN single point with electric field gradients (9 atoms, 1,539 k-points): 42 s on 4 vCPUs (AMD EPYC).", "r²SCAN single point (9 atoms, 735 k-points): 31 s on 4 vCPUs (AMD EPYC).", "Together these used 12 vCPU-minutes."]}}